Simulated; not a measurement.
{"formula": "Al2WO6", "space_group": "P-31m", "property": "Seebeck coefficient against doping and temperature", "of": {"carriers": "holes"}, "method": {"name": "Boltzmann equation at a constant relaxation time, on HSE06's bands with spin–orbit coupling, as our own script fitted them to its levels and r²SCAN's", "program": "The DFT code and BoltzTraP2 26.3.1", "known_error": "In our only tests with gaps over 1 eV in r²SCAN, on three oxides and TiCoSb, whose gaps reach 2.2 eV, it fell short of all 14 measured coefficients, typically by a third."}, "notes": ["BoltzTraP2 interpolated the bands from 222 k-points that symmetry leaves distinct, and misses further points near the edges by about 1 meV.", "Each mass is that of one parabolic band with as many holes and the same conductivity or Seebeck coefficient.", "The values without an axis are for grains of all orientations side by side.", "While one sign of carrier conducts, the coefficient depends on how the relaxation time changes with energy, and not on its length. The second set of values has scattering in proportion to the density of states, which in doped crystals missed measurements by more, nearly always falling short, and sometimes had the wrong sign.", "Doping only moves the Fermi level in the static crystal's bands, which is crude at 10²¹ per cm³. Phonon drag and polarons are left out, and whether the crystal can be so doped or so heated isn't calculated.", "The remaining notes are on the crystal's structure and ground state.", "The gap in r²SCAN is typically 20 to 30% too narrow, by our tests."], "values": {"net_doping_per_cm3": [1e+18, 1e+19, 1e+20, 1e+21], "seebeck_coefficient_microvolt_per_K": {"300 K": [520, 324, 148, 70], "600 K": [640, 443, 256, 130], "900 K": [727, 529, 337, 177]}, "seebeck_coefficient_with_scattering_by_density_of_states_microvolt_per_K": {"300 K": [458, 264, 96, -3], "600 K": [553, 355, 167, 29], "900 K": [618, 420, 226, 67]}, "seebeck_coefficient_by_axis_microvolt_per_K": {"a": {"300 K": [516, 320, 145, 84], "600 K": [646, 449, 264, 148], "900 K": [746, 548, 357, 199]}, "c": {"300 K": [521, 325, 149, 66], "600 K": [638, 441, 254, 124], "900 K": [721, 523, 330, 169]}}, "conductivity_over_relaxation_time_1e18_per_ohm_m_s": {"300 K": [0.033, 0.33, 3.1, 24], "600 K": [0.029, 0.29, 2.8, 23], "900 K": [0.024, 0.24, 2.4, 21]}, "conductivity_over_relaxation_time_by_axis_1e18_per_ohm_m_s": {"a": {"300 K": [0.011, 0.11, 1.1, 8.6], "600 K": [0.01, 0.1, 0.97, 8.7], "900 K": [0.009, 0.09, 0.89, 8.3]}, "c": {"300 K": [0.076, 0.75, 7.2, 56], "600 K": [0.066, 0.66, 6.4, 52], "900 K": [0.055, 0.55, 5.4, 46]}}, "fermi_level_below_the_valence_band_top_eV": {"300 K": [-0.09, -0.03, 0.05, 0.22], "600 K": [-0.25, -0.12, 0.01, 0.19], "900 K": [-0.44, -0.26, -0.07, 0.15]}, "conductivity_mass_in_electron_masses": {"300 K": [0.86, 0.86, 0.91, 1.2], "600 K": [0.98, 0.98, 1.0, 1.2], "900 K": [1.2, 1.2, 1.2, 1.3]}, "seebeck_mass_in_electron_masses": {"300 K": [1.2, 1.2, 1.3, 2.4], "600 K": [1.6, 1.6, 1.7, 2.5], "900 K": [2.0, 2.0, 2.1, 2.6]}, "highest_power_factor_over_relaxation_time_1e10_W_per_m_K2_s": {"300 K": 12, "600 K": 39, "900 K": 66}, "doping_at_that_power_factor_per_cm3": {"300 K": 1e+21, "600 K": 1e+21, "900 K": 1e+21}, "seebeck_coefficient_at_that_power_factor_microvolt_per_K": {"300 K": 70, "600 K": 130, "900 K": 177}, "with_a_coefficient_of_at_least_100_microvolt_per_K": {"highest_power_factor_over_relaxation_time_1e10_W_per_m_K2_s": {"300 K": 7.1}, "doping_at_that_power_factor_per_cm3": {"300 K": 2e+20}, "seebeck_coefficient_at_that_power_factor_microvolt_per_K": {"300 K": 100}}, "gap_of_these_bands_eV": 3.71}, "structure": {"cell": {"a": 4.755, "c": 4.274}, "sites": [["Al", "2c", "1/3", "2/3", 0], ["W", "1b", 0, 0, 0.5], ["O", "6k", 0.331, 0, 0.2405]], "relaxed_in": "r²SCAN", "starting_structure": "a calculated one, made by putting other elements into a structure from the Materials Project or the Crystallography Open Database and relaxing it with the learned potential PET-OMat"}, "ground_state": {"method": "r²SCAN", "program": "dft", "energy_above_hull_meV_per_atom": 35, "magnetic_order": "none"}, "notes_on_the_results": {"notes": ["The bands are r²SCAN's, corrected by a fit to HSE06's own levels at 61 k-points. Near the edges the fit misses a point that is left out of it by about 1 meV, on average.", "The bands have a gap of 3.71 eV, against a gap of 2.72 eV in r²SCAN with spin–orbit coupling.", "Within 0.3 eV of their top, the valence bands have maxima at Γ (one valley) and at A (one valley, shared by 2 bands, 0.19 eV lower). Valleys with a barrier of under 15 meV between them count as one.", "The highest power factor is sought among the dopings of 10¹⁷ to 10²¹ per cm³ that give the coefficient the carriers' own sign, and leave the Fermi level within 0.5 eV of the gap. At 300, 600 and 900 K it is still rising at one of those limits. At 300 K its coefficient is under 100 μV/K in size, so the carriers' own conduction of heat would leave a poor thermoelectric.", "The remaining notes are on the crystal's structure and ground state.", "Another structure of this formula, one from Alexandria in space group P4_2/mnm, lies 22 meV per atom below the crystal."]}, "run_times": {"this_property": ["r²SCAN+SOC single point with band energies, 3 runs (9 atoms, 150 k-points): from 7 s (bands at 29 k-points) to 13 s (bands at 158 k-points) on 16 vCPUs (AMD EPYC), summing to 29 s.", "r²SCAN+SOC single point with band energies, 2 runs (9 atoms, 150 k-points, bands at 14 k-points): 8 to 9 s each on 4 vCPUs (AMD EPYC).", "Gaussian-process model of a hybrid's correction to the bands, 3 runs: 1 s each on 4 vCPUs (Intel Xeon), summing to 3 s.", "HSE06+SOC single point with band energies, 2 runs (9 atoms, 80 k-points, light settings): 47 s (bands at 20 k-points) and 54 s (bands at 27 k-points) on 16 vCPUs (AMD EPYC).", "BoltzTraP2, band interpolation and Boltzmann transport (9 atoms, 8 bands, 222 irreducible k-points): 10 s on 4 vCPUs (Intel Xeon).", "BoltzTraP2, band interpolation and search for valleys (9 atoms, 8 bands, 222 irreducible k-points): 4 s on 4 vCPUs (Intel Xeon).", "Together these used 37 vCPU-minutes."]}}